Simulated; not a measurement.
{"formula": "Ag3O", "space_group": "P-31m", "property": "Seebeck coefficient against doping and temperature", "of": {"carriers": "electrons"}, "method": {"name": "Boltzmann equation at a constant relaxation time, on r²SCAN's bands with spin–orbit coupling", "program": "The DFT code and BoltzTraP2 26.3.1", "known_error": "In our tests on six undoped semimetals at 300 K, it had the wrong sign in four, and missed the measured coefficients by 9 to 177 μV/K. In later tests with the DFT code on ScAs and WSi₂, whose bands overlap by over 1 eV, it had the right signs, and missed their small coefficients by up to 7 μV/K. Our only test on a doped crystal whose bands overlap by over 0.1 eV in r²SCAN was Cu₃SbSe₄, which is really a semiconductor, and there it missed measured coefficients by up to 340 μV/K."}, "notes": ["BoltzTraP2 interpolated the bands from 549 k-points that symmetry leaves distinct, and misses further points near the edges by about 2 meV.", "Each mass is that of one parabolic band with as many electrons and the same conductivity or Seebeck coefficient. Those are of the electrons alone, and count the undoped crystal's own among them.", "The values without an axis are for grains of all orientations side by side.", "While one sign of carrier conducts, the coefficient depends on how the relaxation time changes with energy, and not on its length. The second set of values has scattering in proportion to the density of states, which in doped crystals missed measurements by more, nearly always falling short, and sometimes had the wrong sign. Among undoped semimetals it had the measured sign in CoSi, NbP, NbAs, TaAs and ScAs, but on r²SCAN's bands not in Fe₂VAl.", "Doping only moves the Fermi level in the static crystal's bands, which is crude at 10²¹ per cm³. Phonon drag and polarons are left out, and whether the crystal can be so doped or so heated isn't calculated.", "The remaining notes are on the crystal's structure and ground state.", "r²SCAN puts Cu's and Ag's filled d levels too high, so such a compound's gap is typically 0.6 to 1.1 eV too narrow, and can close."], "caution": "Some of these results are doubtful; see the notes after them.", "values": {"net_doping_per_cm3": [1e+18, 1e+19, 1e+20, 1e+21], "seebeck_coefficient_microvolt_per_K": {"300 K": [-7, -7, -7, -15], "600 K": [-13, -13, -15, -28], "900 K": [-19, -19, -21, -37]}, "seebeck_coefficient_with_scattering_by_density_of_states_microvolt_per_K": {"300 K": [-38, -38, -41, -32], "600 K": [-75, -75, -76, -48], "900 K": [-86, -86, -85, -56]}, "seebeck_coefficient_by_axis_microvolt_per_K": {"a": {"300 K": [4, 3, 2, -15], "600 K": [4, 4, 2, -26], "900 K": [2, 2, -1, -34]}, "c": {"300 K": [-19, -19, -19, -15], "600 K": [-35, -35, -34, -29], "900 K": [-45, -45, -45, -40]}}, "conductivity_over_relaxation_time_1e18_per_ohm_m_s": {"300 K": [64, 65, 65, 80], "600 K": [67, 67, 68, 84], "900 K": [72, 72, 73, 89]}, "conductivity_over_relaxation_time_by_axis_1e18_per_ohm_m_s": {"a": {"300 K": [53, 53, 53, 60], "600 K": [56, 56, 56, 64], "900 K": [61, 61, 61, 69]}, "c": {"300 K": [87, 87, 89, 120], "600 K": [90, 90, 92, 120], "900 K": [96, 96, 98, 130]}}, "undoped_seebeck_coefficient_microvolt_per_K": {"300 K": -7, "600 K": -13, "900 K": -19}, "undoped_seebeck_coefficient_with_scattering_by_density_of_states_microvolt_per_K": {"300 K": -38, "600 K": -75, "900 K": -86}, "undoped_seebeck_coefficient_by_axis_microvolt_per_K": {"a": {"300 K": 4, "600 K": 4, "900 K": 2}, "c": {"300 K": -19, "600 K": -35, "900 K": -45}}, "undoped_conductivity_over_relaxation_time_1e18_per_ohm_m_s": {"300 K": 64, "600 K": 67, "900 K": 72}, "undoped_conductivity_over_relaxation_time_by_axis_1e18_per_ohm_m_s": {"a": {"300 K": 53, "600 K": 56, "900 K": 61}, "c": {"300 K": 87, "600 K": 90, "900 K": 96}}, "undoped_carriers_of_each_sign_per_cm3": {"300 K": 5.1e+20, "600 K": 5.6e+20, "900 K": 6.4e+20}, "fermi_level_above_the_conduction_band_bottom_eV": {"300 K": [0.25, 0.25, 0.26, 0.39], "600 K": [0.26, 0.26, 0.27, 0.4], "900 K": [0.27, 0.27, 0.29, 0.42]}, "conductivity_mass_in_electron_masses": {"300 K": [0.29, 0.29, 0.3, 0.36], "600 K": [0.31, 0.31, 0.31, 0.37], "900 K": [0.33, 0.33, 0.34, 0.38]}, "seebeck_mass_in_electron_masses": {"300 K": [0.75, 0.75, 0.73, 0.6], "600 K": [0.72, 0.72, 0.71, 0.64], "900 K": [0.71, 0.71, 0.7, 0.66]}, "highest_power_factor_over_relaxation_time_1e10_W_per_m_K2_s": {"300 K": 1.9, "600 K": 6.4, "900 K": 12}, "doping_at_that_power_factor_per_cm3": {"300 K": 1e+21, "600 K": 1e+21, "900 K": 1e+21}, "seebeck_coefficient_at_that_power_factor_microvolt_per_K": {"300 K": -15, "600 K": -28, "900 K": -37}, "overlap_of_these_bands_eV": 0.37}, "structure": {"cell": {"a": 5.322, "c": 4.972}, "sites": [["Ag", "6k", 0.3112, 0, 0.2795], ["O", "2c", "1/3", "2/3", 0]], "relaxed_in": "r²SCAN", "starting_structure": "a measured one from the Crystallography Open Database"}, "ground_state": {"method": "r²SCAN", "program": "dft", "energy_above_hull_meV_per_atom": 0, "magnetic_order": "none"}, "notes_on_the_results": {"notes": ["The undoped crystal's own electrons and holes change the coefficient by 10 μV/K or more up to 10²⁰ per cm³ at 300 K, up to 10²¹ at 600 K and up to 10²¹ at 900 K, and the second set's often at heavier doping and lower temperature too. Those values hang on the overlap, and on giving electrons and holes the same relaxation time. r²SCAN can close a real gap. HSE06 gives these bands no gap.", "The bands have an overlap of 0.37 eV, against an overlap of 0.37 eV without spin–orbit coupling. A narrow gap or an overlap can change much with the method, and these results with it.", "Within 0.3 eV of their bottom, the conduction bands have minima at M (3 valleys). Valleys with a barrier of under 15 meV between them count as one.", "If the real crystal has a gap, even HSE06 may leave it too narrow or closed, since the structure was relaxed without one, which can move the bonds that set it.", "The undoped values hang on the overlap, and the coefficient above all on the assumption that electrons and holes have the same relaxation time.", "The highest power factor is sought among the dopings of 10¹⁷ to 10²¹ per cm³ that give the coefficient the carriers' own sign, and leave the Fermi level within 0.5 eV of the overlap. At 300, 600 and 900 K it is still rising at one of those limits. At 300, 600 and 900 K its coefficient is under 100 μV/K in size, so the carriers' own conduction of heat would leave a poor thermoelectric."]}, "run_times": {"this_property": ["r²SCAN+SOC single point with band energies, 4 runs (8 atoms, 576 k-points): from 21 s (bands at 80 k-points) to 34 s (bands at 250 k-points) on 16 vCPUs (AMD EPYC), summing to 1.8 min.", "BoltzTraP2, band interpolation and Boltzmann transport (8 atoms, 7 bands, 549 irreducible k-points): 44 s on 4 vCPUs (AMD EPYC).", "BoltzTraP2, band interpolation and search for valleys (8 atoms, 7 bands, 549 irreducible k-points): 31 s on 4 vCPUs (AMD EPYC).", "Together these used 33 vCPU-minutes."]}}